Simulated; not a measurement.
{"property": "core-level binding energies and their shifts (XPS)", "surface": "bare Cu(111)", "species": "O3 (ozone), adsorbed whole. 2 of its O are each bonded to 2 Cu of the surface.", "structure_from": "r²SCAN+rVV10 in our DFT code relaxed it, after a search with a learned potential. It's the lowest structure found in which the adsorbate stays whole, but the search also met a lower product of a reaction. In that functional it lies at -2.93 eV from the clean slab and the free adsorbate.", "series": ["Core levels after adsorption of oxidants on bare Cu(111), changing the oxidant", "Core levels after adsorption of O3 on the close-packed faces of bare metals, changing the metal", "Core levels after adsorption of O3 on bare Cu, changing the face", "Core levels after adsorption of O3 on the metals, nitrides and oxides that meet in selective deposition, changing the surface"], "slab": "The slab was cut from the bulk crystal, with 4 atomic layers. The lowest 2 are held at the bulk's places. Here its cell has 64 Cu and 3 O in all, on 0.88 nm², which makes 1.14 of the added species per nm².", "definition": "A binding energy is the energy that takes one electron out of that atom's core shell, with the other electrons relaxed and the nuclei held, as in the main line of an X-ray photoelectron spectrum (XPS). It counts from the Fermi level. For a shift from a gas, the clean face's work function is added. A shift is this line less the other, so that a positive one is a higher binding energy. Its initial-state part is the change in the depth of the shell's Kohn–Sham level without a hole, and its final-state part is the rest, which is negative where the hole is better screened. Satellites, multiplets and vibrations are left out.", "method": "Plane-wave PAW DFT in VASP 6.6.1, in r²SCAN, RPBE and PBEsol, all on that one structure, with a cutoff of 450 eV, real-space projectors, Gaussian smearing of 0.15 eV, a shifted 4×4 mesh, and the Coulomb kernel cut off across the vacuum. The PAW files are Cu and O. Each energy is the difference of two self-consistent total energies, with and without the hole (ΔSCF). The hole is spherical and has no spin, and the rest of the core is frozen. The runs have no spin. The electron goes to the Fermi level. Our own classical correction, for a charge and its mirror image with the calculated dipole, takes out the repulsion of the hole's periodic images. Charges are Bader's, from critic2, and count the hole's own. They're only a rough guide to a shift, since a hole makes its atom's basin swell, and the border between two atoms of one element moves easily. So a species' gain of Bader electrons overstates what the hole draws from the slab, most of all where its atom is bonded to the surface. A bond here is a distance within about 0.4 Å of the sum of two covalent radii.", "scale": "The calculation gives only differences, so each functional is made to match one measured line of each element, which no shift depends on: O 1s at 539.9 eV in H2O gas (as given by Ozaki et al., 2016); Cu 2p3/2 at 932.7 eV from the Fermi level in copper (as given by the X-Ray Data Booklet).", "known_errors": "Our lab check was on faces of metals, clean and with atoms or small molecules. r²SCAN missed 19 measured shifts of the substrate's own top atoms by 0.07 eV on average, or 20% of their mean size (RPBE by 0.06 eV and PBEsol by 0.06 eV), and by 0.1 at most, and had the right sign in 15 of the 15 of 0.2 eV or more. It missed 34 binding energies by 0.20 eV on average, or 0.05% (RPBE by 0.26 eV and PBEsol by 0.27 eV), and by 0.7 at most. In a change of those from one species or surface to another it missed by 0.29 eV, or 23% of the changes' mean size. That met our own marks. On the molecules by which we chose the PAW files, r²SCAN's shifts differed on average from those of all-electron PySCF, whose whole core relaxes, by 0.03 eV for O (2%; 8 molecules; 0.05 eV in the final-state part alone) and 0.09 eV for Cu (16%; 3 molecules; 0.10 eV in the final-state part alone). In tests on Al, Cu or Ru, a line moved by 0.02 eV on average and 0.07 at most with the holes twice as far apart, at the same coverage (6 holes, in PBEsol); by 0.01 eV on average and 0.02 at most with a finer k-mesh (6 holes, in PBEsol); by 0.04 eV on average and 0.14 at most with a cutoff of 600 eV and exact projectors (6 holes, in r²SCAN). At the top of a tall species the holes' distance moved one by 0.11 eV. No thicker slab of a metal was tested. No shift of a surface species from a free molecule was checked against measurements, and such a one also has the error of the face's vacuum level. The lines are for this coverage, and include the field of the species in the other cells. In three PBEsol tests outside metals, a quarter of the coverage moved a line by 0.14 to 0.37 eV, or 14 to 27% of the species' change to the vacuum level. A line also depends on its structure: bonds 0.02 Å shorter moved one molecule's Hf 4f by 0.22 eV.", "substrate": {"about": "Its own lines are of a hole in a supercell of 64 atoms of the bulk crystal, at the slab's calculated lattice. The scales' crystals have lattices of their own, so even a pure metal's line can differ a little from the one that sets its scale.", "binding_energy_eV": {"Cu 2p3/2": {"r²SCAN": 932.8, "RPBE": 932.81, "PBEsol": 932.81}}, "clean_face's_work_function_eV": {"r²SCAN": 4.85, "RPBE": 4.61, "PBEsol": 4.92}, "work_function_with_the_species_in_r²SCAN_eV": 5.35}, "lines": [{"line": "O 1s", "atom": "O1", "which_is": "O in O3, bonded to O, and to 2 Cu of the surface", "atoms_like_it_with_itself": 2, "bond_lengths_ang": {"O": [1.43], "surface Cu": [1.94, 2.04]}, "height_over_the_clean_face's_outermost_heavy_atom_ang": 1.6, "binding_energy_eV": {"r²SCAN": 530.72, "RPBE": 530.76, "PBEsol": 530.96}, "shifts": [{"from": "free O3's O bonded to O", "eV": {"r²SCAN": -6.18, "RPBE": -6.2, "PBEsol": -5.89}, "initial-state_part_in_r²SCAN_eV": -1.58, "final-state_part_in_r²SCAN_eV": -4.6}], "in_r²SCAN": {"bader_charge_without_and_with_the_hole_e": [-0.56, -0.39], "species'_gain_of_bader_electrons_with_the_hole": 0.71, "correction_for_the_hole's_images_already_included_eV": -0.01}}, {"line": "O 1s", "atom": "O2", "which_is": "O in O3, bonded to 2 O", "atoms_like_it_with_itself": 1, "bond_lengths_ang": {"O": [1.43, 1.43]}, "height_over_the_clean_face's_outermost_heavy_atom_ang": 2.4, "binding_energy_eV": {"r²SCAN": 532.22, "RPBE": 532.22, "PBEsol": 532.35}, "shifts": [{"from": "free O3's O bonded to 2 O", "eV": {"r²SCAN": -10.23, "RPBE": -10.2, "PBEsol": -9.98}, "initial-state_part_in_r²SCAN_eV": -5.09, "final-state_part_in_r²SCAN_eV": -5.14}], "in_r²SCAN": {"bader_charge_without_and_with_the_hole_e": [-0.02, -0.05], "species'_gain_of_bader_electrons_with_the_hole": 0.83, "correction_for_the_hole's_images_already_included_eV": -0.01}}, {"line": "Cu 2p3/2", "atom": "Cu3", "which_is": "surface Cu bonded to 9 Cu, and to O of the species", "atoms_like_it_with_itself": 4, "bond_lengths_ang": {"Cu": "2.52 to 2.62", "species O": [2.04]}, "height_over_the_clean_face's_outermost_heavy_atom_ang": 0.1, "binding_energy_eV": {"r²SCAN": 932.38, "RPBE": 932.4, "PBEsol": 932.41}, "shifts": [{"from": "the substrate's own line", "eV": {"r²SCAN": -0.42, "RPBE": -0.41, "PBEsol": -0.41}, "initial-state_part_in_r²SCAN_eV": -0.4, "final-state_part_in_r²SCAN_eV": -0.02}], "in_r²SCAN": {"bader_charge_without_and_with_the_hole_e": [0.19, 0.68], "range_of_the_like_atoms'_initial-state_shifts_from_this_one_eV": [-0.02, 0.16], "correction_for_the_hole's_images_already_included_eV": 0.0}}], "agreement_of_the_functionals": {"shifts_whose_sign_they_agree_on": 3, "shifts_whose_sign_they_disagree_on": 0, "their_mean_span": "0.19 eV, or 3% of the shifts' mean size"}, "clean_face's_top_atoms'_binding_energies_in_r²SCAN_eV": ["Cu bonded to 9 Cu, 0.0 Å deep: 932.48", "Cu bonded to 12 Cu, 2.0 Å deep: 932.77"], "structure": {"about": "In Å, with z along the outward normal. The atoms with lines are numbered, and the rest of the species and the slab's nearest atoms follow.", "cell_ang": [[10.07, 0.0, 0.0], [-5.035, 8.721, 0.0], [0.0, 0.0, 19.0]], "atoms": ["O1 0.00 0.00 0.00", "O2 1.16 -0.20 0.82", "Cu3 -0.67 -1.30 -1.43", "O 2.31 -0.38 0.00", "Cu 1.87 -1.42 -1.58", "Cu 0.49 1.00 -1.58", "Cu 3.04 0.90 -1.43", "Cu -1.96 -3.46 -1.55", "Cu 0.54 -3.51 -1.57", "Cu -3.20 -1.29 -1.56", "Cu -0.71 -2.72 -3.55", "Cu 0.56 -0.56 -3.56", "Cu -1.94 -0.56 -3.56", "Cu -2.04 0.93 -1.58", "Cu -5.68 -1.32 -1.58", "Cu 4.30 -5.61 -1.58", "Cu 1.80 -2.74 -3.59", "Cu 3.08 -3.51 -1.58"]}, "run_times": ["the ground state of a slab in VASP, in PBEsol and then RPBE and then r²SCAN (67 atoms): 1,769 s on 16 vCPUs (AMD EPYC).", "a core hole of a slab in VASP, in PBEsol and then RPBE and then r²SCAN, 3 runs (67 atoms): 1,174 to 2,250 s each on 16 vCPUs (AMD EPYC)."]}